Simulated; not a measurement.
{"formula": "Sc4Sb3", "space_group": "I-43d", "property": "Mössbauer parameters", "of": {"nucleus": "121Sb"}, "method": {"name": "r²SCAN", "program": "dft", "known_error": "In our tests its isomer shifts missed 16 measured ones by 0.5 mm/s on average, and its quadrupole couplings missed 83 measured ones of various elements, three of them Sb's, by 10% in the median."}, "notes": ["The parameters are for atoms at rest. Velocities are for the γ ray of 37.13 keV. The coupling is eQVzz, for the ground level's tabulated quadrupole moment Q of −543 mb (Stone, IAEA, INDC(NDS)-0833, 2021).", "The hyperfine field rests on the calculated magnetic order, leaves out its orbital and dipolar parts, and isn't given as a value. At Sb in Pd₂MnSb it was 15% too large (Phys. Rev. C 13, OSTI 7362589).", "The isomer shift is against InSb, from the density at the nucleus by a straight line that is fitted to the measured shifts of 16 sites. In our tests that line put InSb itself at +0.47 mm/s, and not at zero. How well it ranks similar crystals hasn't been tested.", "Spin–orbit coupling is left out, which can move the gradients at and beside Sb. In our tests it moved some heavy elements' by next to nothing, and Bi's in Bi₂Se₃ by over half.", "The gradients are those of the magnetic state, whose order, uneven filling of the orbitals or slight distortion can give a site a gradient or an asymmetry that the structure's symmetry forbids.", "The remaining notes are on the crystal's structure and ground state.", "r²SCAN can give a metal moments that are too large, or that the real one lacks, and can choose the wrong order."], "values": {"sites": {"Sb": {"isomer_shift_mm_per_s": 1.61, "quadrupole_coupling_mm_per_s": -2.09, "Vzz_1e21_V_per_m2": 4.76, "asymmetry": 0, "Vzz_axis": "along ⟨100⟩", "contact_hyperfine_field_T": null}}}, "structure": {"cell": {"a": 8.716}, "sites": [["Sc", "16c", 0.0773, 0.0773, 0.0773], ["Sb", "12a", 0.375, 0, 0.25]], "relaxed_in": "r²SCAN", "starting_structure": "a calculated one, made by putting other elements into a structure from the Materials Project or the Crystallography Open Database and relaxing it with the learned potential PET-OMat"}, "ground_state": {"method": "r²SCAN", "program": "dft", "energy_above_hull_meV_per_atom": 16, "magnetic_order": "ferromagnetic"}, "notes_on_the_results": {"notes": ["At Sb the calculation gives a contact hyperfine field of −13.9 T, counted as positive along the crystal's net spin moment.", "By Löwdin's projections, Sb's valence shell holds 1.58 s and 4.08 p electrons, of which the p orbital along the axis of Vzz holds 1.34 electrons, and the two across it 1.37 each on average. These counts move charge from anions to cations, so they compare only between sites with like neighbours, and to about 0.03 electron. In our tests an imbalance of under 0.2 electron followed the gradient poorly. In a few test crystals an s electron was worth about −19 mm/s of shift, and a p electron +1."]}, "run_times": {"this_property": ["r²SCAN single point with electric field gradients, 2 runs (14 atoms, spin-polarised): 30 s (7×7×7 k-mesh) and 51 s (9×9×9 k-mesh) on 16 vCPUs (AMD EPYC).", "r²SCAN single point (14 atoms, 256 k-points, spin-polarised): 1.9 min on 4 vCPUs (AMD EPYC).", "Together these used 29 vCPU-minutes."]}}